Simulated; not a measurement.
{"material": "amorphous Sb₅S₇₃Te₂₂", "nominal_atomic_percent": {"S": 73.0, "Sb": 5.0, "Te": 22.0}, "how_its_cells_were_made": "A learned potential (a NEP) cooled 6 melts of about 100 atoms (starting temperature 1200 K) at 0.7 K/ps, under 0.3 GPa, and another, PET-MAD, annealed them. VASP, in r²SCAN+rVV10 without spin, then relaxed each glass's atoms and volume at 0 K. The melts were cooled under a load, which was chosen to bring six trial glasses near their measured densities. So fast a quench leaves more disorder than a real glass has, and the composition may really crystallise or unmix.", "cells": 6, "density": {"method": "The volume that VASP's r²SCAN+rVV10 gave after the learned potential's quench.", "known_error": "It was about 4% under the measured density in 32 chalcogenide glasses and films.", "g_per_cm3": 3.34}, "thermal_conductivity": {"method": "Calculated by the harmonic theory of Allen and Feldman, in r²SCAN+rVV10 without spin, by our plane-wave PAW DFT code. That relaxed each cell's atoms again at its volume, to 0.003 eV/Å, and found its force constants by perturbation theory, at 300 eV and Γ. They were interpolated to 4×4×4 wavevectors, with the long-ranged forces of the Born charges. Those forces are left out in cells 2 and 5, where the filled and empty levels at that k-point, which may be a defect's, lie within 0.5 eV, and the levels there are smeared by 0.05 eV. A mode's diffusivity sums its couplings to the others by the heat flux, and we gave that sum's delta function a Gaussian's standard deviation of 0.47 to 0.49 meV, which is four spacings of the lower half of the modes. The modes have Bose–Einstein statistics, and the structure is frozen at every temperature. Anharmonicity, the long free paths of sound waves, any electrons' heat and a film's interfaces are left out.", "known_error": "It usually reads low, and it failed its check on changes. For about 35 chalcogenide glasses and films at room temperature, it gave a median of about 0.75 of the measured value, and 0.6 to 1.15 for eight in ten. Most bulk selenides read about 0.7, as did Ge₂Sb₂Te₅, the best-measured film, while one laboratory's films and two Te-rich glasses mostly read high. It followed the changes among bulk Ge–Ga–Se glasses, but among like tellurides it did worse than assuming none. Other temperatures are unchecked, and many such glasses soften or crystallise below 600 K.", "numerical_tests": "In tests on about ten chalcogenide cells, another k-point moved the value at 300 K by up to 4%, and the recommended 500 eV by about 1% at most. Leaving out the Born charges' forces lowered it by 2 to 6%. VASP's force constants, with our own sum, gave 7% more in one cell. Twice the atoms moved GeSe₂'s by −1 ± 3%.", "cautions": ["Some of these results are doubtful; see the notes after them."], "at_300_k_w_per_m_k": 0.146, "its_standard_error_over_the_cells": 0.001, "by_cell_at_300_k_w_per_m_k": {"1": 0.145, "2": 0.145, "3": 0.143, "4": 0.146, "5": 0.15, "6": 0.149}, "thermal_diffusivity_at_300_k_mm2_per_s": 0.111, "by_temperature_w_per_m_k": {"100 K": 0.133, "150 K": 0.14, "200 K": 0.144, "250 K": 0.145, "300 K": 0.146, "400 K": 0.147, "500 K": 0.148, "600 K": 0.148}, "notes_on_the_results": {"cautions": ["In cells 3, 4 and 6, some interpolated modes away from Γ are imaginary, and are left out."]}}, "minimum_thermal_conductivity": {"method": "Cahill and Pohl's formula, for comparison, with the speeds of sound from Voigt's averages of VASP's r²SCAN+rVV10 elastic constants. For those a learned potential proposed how the ions follow a strain.", "known_error": "It reads high. For about 35 chalcogenides, the value at 300 K was a median 1.3 times the measured one, and 1.1 to 2.1 for eight in ten. Such cells' Young's moduli average about 14% under the measured ones, so the speeds are probably a little low.", "longitudinal_and_transverse_speeds_km_per_s": [2.41, 1.27], "at_300_k_w_per_m_k": 0.29, "at_high_temperature_w_per_m_k": 0.29}, "thermodynamics": {"method": "Our harmonic sums over the same r²SCAN+rVV10 modes of our DFT code, at constant volume.", "known_error": "They weren't checked against measurements. They leave out anharmonicity, expansion, the glass transition and the configurational entropy.", "heat_capacity_j_per_g_k": {"100 K": 0.263, "150 K": 0.322, "200 K": 0.358, "250 K": 0.38, "300 K": 0.394, "400 K": 0.41, "500 K": 0.418, "600 K": 0.422}, "vibrational_entropy_at_300_k_j_per_k_and_mole_of_atoms": 37.2, "zero_point_energy_mev_per_atom": 35.1}, "vibrations": {"method": "Our sums over the same harmonic r²SCAN+rVV10 modes and Allen–Feldman diffusivities of our DFT code, with the cells pooled. A participation ratio is 1 where all atoms share a mode's energy equally.", "known_error": "They weren't checked against measurements. In four cells of various glasses, VASP's wavenumbers agreed within about 5 cm⁻¹ (root mean square). So small a cell describes the lowest band poorly, and overstates a localised mode's participation ratio.", "columns": ["per cent of the modes", "their mean diffusivity in mm²/s", "per cent of the conductivity at 300 K", "their mean participation ratio at Γ", "per cent of the infrared intensity at Γ, by the Born charges of cells 1, 3, 4 and 6"], "by_wavenumber_per_cm": {"0 to 50": [15.1, 0.315, 47.2, 0.35, 2.7], "50 to 100": [21.4, 0.161, 33.7, 0.38, 8.5], "100 to 150": [14.7, 0.08, 11.4, 0.28, 14.9], "150 to 200": [10.0, 0.041, 3.9, 0.16, 14.5], "200 to 250": [7.4, 0.021, 1.4, 0.09, 13.9], "250 to 300": [8.7, 0.021, 1.6, 0.07, 16.1], "300 to 350": [7.0, 0.012, 0.7, 0.05, 12.8], "350 to 400": [3.9, 0.003, 0.1, 0.04, 4.6], "400 to 450": [3.6, 0.002, 0.0, 0.04, 3.5], "450 to 500": [6.2, 0.003, 0.1, 0.04, 4.3], "500 to 550": [1.6, 0.002, 0.0, 0.03, 1.5], "550 to 600": [0.2, 0.002, 0.0, 0.02, 1.3], "600 to 650": [0.2, 0.001, 0.0, 0.03, 1.5]}}, "dielectric_response": {"method": "Perturbation theory in r²SCAN+rVV10 by our DFT code, on one shifted k-point, with the ions' part from the harmonic modes at Γ. One soft mode can dominate that part in a cell, so these are medians over cells 1, 3, 4 and 6.", "known_error": "These weren't checked against measurements, and defect levels in a quenched cell's gap can inflate them. In 99 chalcogenide cells the electronic constant was a median 6% above that of a method in VASP, and the static one 9%. In cells 4 and 6, the program warned that the k-points may be too few for this response.", "electronic_dielectric_constant": 8.16, "static_dielectric_constant": 14.5, "mean_born_charges_e": {"S": -0.53, "Sb": 2.82, "Te": 1.15}}, "run_times": ["r²SCAN+rVV10 relaxation, perturbation theory with a field and Allen–Feldman sums in our DFT code, 4 runs (98 to 102 atoms): 527 to 803 s each on 16 vCPUs (AMD EPYC).", "r²SCAN+rVV10 relaxation, perturbation theory and Allen–Feldman sums in our DFT code, 2 runs (98 to 102 atoms): 604 to 732 s each on 16 vCPUs (AMD EPYC)."]}